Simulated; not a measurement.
{"formula": "HfFeSi", "space_group": "P-62m", "property": "altermagnetism and spin splitting", "method": {"name": "r²SCAN", "program": "dft", "known_error": "Its classing of a given order agreed with a second analysis for all 137 antiferromagnets in our tests, so it is as sure as the calculated order and structure."}, "notes": ["The values leave out spin–orbit coupling.", "The remaining notes are on the crystal's structure and ground state.", "r²SCAN puts the magnetic metals Cr, Fe and Co too low in energy beside many of their compounds, so one that has been made can seem unstable, most of all where that element is among its competing phases.", "r²SCAN can give a metal moments that are too large, or that the real one lacks, and can choose the wrong order."], "caution": "The crystal's structure or ground state is in some doubt; see the notes after the results.", "values": {"is_altermagnet": false, "largest_spin_moment_within_a_sphere_μB": 2.08}, "structure": {"cell": {"a": 6.575, "c": 3.556}, "sites": [["Hf", "3f", 0.41, 0, 0], ["Fe", "3g", 0.7528, 0, 0.5], ["Si", "1a", 0, 0, 0], ["Si", "2d", "1/3", "2/3", 0.5]], "relaxed_in": "r²SCAN", "starting_structure": "a calculated one from the Alexandria database"}, "ground_state": {"method": "r²SCAN", "program": "dft", "energy_above_hull_meV_per_atom": 16, "magnetic_order": "antiferromagnetic"}, "notes_on_the_results": {"notes": ["In the calculated order, spins are opposed in 2/3 of the Fe–Fe pairs at 2.82 Å and in none at 3.56 Å. The real crystal's pattern can be another.", "It isn't an altermagnet, since a translation takes one spin's atoms to the other's, which makes the two spins' bands the same at every k-point. None of the orders that were searched is one.", "The remaining notes are on the crystal's structure and ground state.", "The crystal lies 16 meV per atom above another structure of this formula, one from our own calculations in space group Pnma.", "In its magnetic order, a distortion shifts atoms by up to 0.01 Å, which is averaged out in the structure that is given."]}}